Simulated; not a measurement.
{"formula": "La5Pt", "space_group": "Cm", "property": "orbital make-up of the electronic states", "method": {"name": "r²SCAN, with Löwdin's projections of the states", "program": "our DFT code", "known_error": "In our tests on 61 crystals, our DFT code and VASP agreed within 0.05 eV on a centre and 1 point on a share nine times in ten, but another choice of orbitals often changes a share by 10 to 60% of itself, and typically moves a centre by 0.1 eV, or by 0.3 for an early metal's d and 0.7 for a metal's p."}, "notes": ["Our DFT code projects the states on free atoms' orbitals, made orthogonal by Löwdin's method, and our own script averages over energy, so counts and shares are approximate.", "The values leave out spin–orbit coupling.", "The remaining notes are on the crystal's structure and ground state.", "r²SCAN can give a metal moments that are too large, or that the real one lacks, and can choose the wrong order."], "values": {"filled_shells": null, "shares_at_the_fermi_level_percent": null}, "structure": {"cell": {"a": 12.641, "b": 3.835, "c": 9.036, "beta": 105.9}, "sites": [["La", "2a", 0, 0, 0], ["La", "2a", 0.0625, 0, 0.4294], ["La", "2a", 0.2987, 0, 0.187], ["La", "2a", 0.3716, 0, 0.6355], ["La", "2a", 0.6828, 0, 0.8013], ["Pt", "2a", 0.7406, 0, 0.4062]], "relaxed_in": "r²SCAN", "starting_structure": "a calculated one from the Alexandria database"}, "ground_state": {"method": "r²SCAN", "program": "our DFT code", "energy_above_hull_meV_per_atom": 79, "magnetic_order": "ferrimagnetic"}, "notes_on_the_results": {"notes": ["A run for this analysis departs from the ground state's: a moment differs by 0.19 μB. So one of the two isn't converged, or they are in different states. For that reason its figures, which follow, don't count as the crystal's values. Filled states per atom, of the shells that this analysis covers, with their centre, and in brackets their mean energies around the 10% and the 90% mark: La 5d, 2.2 electrons at −1.03 eV (−3.42 to −0.17); La 4f, 0.1 electrons at −1.16 eV (−3.62 to −0.09); Pt 5d, 8.8 electrons at −3.53 eV (−3.86 to −3.06). Energies are from the Fermi level, and states are counted down to −12 eV, or −17 for La 5d. A shell may have gaps between its marks, and a little weight in a distant band can pull either one far out. The d shell of La is wide enough to take in part of its neighbours' states, so its count can be too high. The f shell of La is empty in the free atom, so what is counted in it is mixed in from other states, and depends much on the projection.", "A run for this analysis departs from the ground state's: a moment differs by 0.19 μB. So one of the two isn't converged, or they are in different states. For that reason its figures, which follow, don't count as the crystal's values. States at the Fermi level, per eV and per atom of each element: La 5d 0.862, La 4f 0.088 and Pt 5d 0.104. So the states there are 78% La 5d, 8% La 4f, 2% Pt 5d and 12% in other orbitals. The d shell of La is wide enough to take in part of its neighbours' states, so its share can be too high. The f shell of La is empty in the free atom, so its share depends much on the projection. All the states, of both spins, per eV and atom: 0.916 at the Fermi level. Below it they average 1.431 over 0.3 eV and 1.279 over 1.5 eV, and above it 1.470 and 1.538. Within 1.5 eV of the Fermi level, and averaged over about 0.1 eV, that density is highest (2.21) at the upper end of that range. It is lowest (0.80) at the lower end of that range."]}, "run_times": {"this_property": ["Our DFT code, r²SCAN single point with density of states, 4 runs (6 atoms, 2,592-point k-mesh for the density of states, spin-polarised): from 10 min (400 k-points) to 28 min (1,350 k-points) on 16 vCPUs (Intel Xeon), summing to 71 min."]}}